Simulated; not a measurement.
{"formula": "YCrIn5", "space_group": "P4/mmm", "property": "Bader charges", "method": {"name": "r²SCAN, with Bader's analysis of the density", "program": "our DFT code", "known_error": "In our tests on over 100 crystals, our DFT code's and VASP's mean charges of an element differed by 0.01 e in the median, and by about 0.3 e at most, in perchlorates, where our DFT code's match a calculation with all the electrons."}, "notes": ["Sites are numbered by element in the order of the structure's list, and are given only where an element's atoms differ by 0.05 e or more.", "A Bader charge is not an oxidation state: in a salt it's usually smaller, and in an alloy it also counts how the atoms share the space.", "Our own script averages the atoms' charges, and gives any maximum of the density on a bond between two like atoms of a non-metal or metalloid to those atoms.", "Electrons between the atoms, as in an electride, count as an atom's unless the density has a maximum there.", "The remaining notes are on the crystal's structure and ground state.", "r²SCAN puts the magnetic metals Cr, Fe and Co too low in energy beside many of their compounds, so one that has been made can seem unstable, most of all where that element is among its competing phases.", "r²SCAN can give a metal moments that are too large, or that the real one lacks, and can choose the wrong order."], "values": {"mean_charges_e": {"Y": 1.5, "Cr": 0.37, "In": -0.37}, "charges_of_unlike_sites_e": {"In1": -0.47, "In2": -0.35}, "mean_basin_volumes_Å3": {"Y": 17.2, "Cr": 15.3, "In": 27.0}}, "structure": {"cell": {"a": 4.706, "c": 7.555}, "sites": [["Y", "1a", 0, 0, 0], ["Cr", "1b", 0, 0, 0.5], ["In", "1c", 0.5, 0.5, 0], ["In", "4i", 0, 0.5, 0.296]], "relaxed_in": "r²SCAN", "starting_structure": "a calculated one from the Alexandria database"}, "ground_state": {"method": "r²SCAN", "program": "our DFT code", "energy_above_hull_meV_per_atom": 15, "magnetic_order": "ferromagnetic"}, "run_times": {"this_property": ["Our DFT code, r²SCAN single point with Bader charges (7 atoms, 512 k-points, spin-polarised): 82 s on 4 vCPUs (Intel Xeon)."]}}